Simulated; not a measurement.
{"material": "ZrAl₃ on SiGe(110)", "family": "metallic compounds on silicon and germanium", "design": {"semiconductor": "SiGe", "face": "(110)", "contact": "ZrAl3"}, "name": "ZrAl₃ on SiGe(110)", "semiconductor": "SiGe", "semiconductor_face": "(110)", "contact": "ZrAl3", "contact_structure": "relaxed from COD 2100751", "contact_space_group": "I4/mmm", "spin": "none, so any magnetic order is left out", "terminating_element": null, "segregated_element": null, "method": "Periodic cells of alternating semiconductor and contact, each with two interfaces and its own orientation of the contact, which takes the strain. The learned potential PET-MAD chose each cell's endings and arrangement. Our DFT code then relaxed all but the semiconductor's middle in r²SCAN (PAW, 480 eV). A barrier joins r²SCAN's Fermi level to the bulk's HSE06 band edges through the electrostatic potential in that middle, with spin–orbit coupling in the valence edge. It and the interface energy are means of the cell's two interfaces. The interface energy is against the bulk semiconductor and the strained contact, whose strain energy is the learned potential's, at the chemical potentials given, which are in the middle of any range that is left free, and against the pure element for any added atoms. That with no reservoir has each cell at the potentials that favour it least, of those that the two crystals allow. A relaxation has settled once its forces are under 0.12 eV/Å and the next step promises under 0.03 eV, or once they are under 0.35 eV/Å and two steps have gained under 0.03 eV.", "check_against_measurements": {"summary": "This method failed its comparison with measurements on such contacts. Against published barriers of 12 compound contacts on Si and Ge, half of them sputtered nitrides and most with one reading, it was 0.30 eV off (root mean square). The difference between two contacts was 0.36 eV off, which is worse than the 0.26 eV of predicting none, and had the right sign in only 7 of 18 pairs that differ by 0.2 eV or more. Three of the nitrides, including the worst miss, had an amorphous layer at the interface, which the calculation lacks, but it fails without them too. SiGe and interface energies are unchecked. So these values are this method's, and aren't known to be a real contact's.", "properties": {}}, "notes": ["with one cell, the barrier is that of the arrangement found, and another search could give a different one", "every interface is clean and at 0 K; the search lets the outer 3 to 4 Å of each crystal mix, which for a reactive metal can take up most or all of the contact, as that may be only 11 Å thick", "the search is short and can miss the lowest arrangement, and the barriers have no image lowering or band bending", "the k-mesh is shifted to leave out the zone's centre, so states at a band's very edge aren't sampled; a negative barrier means that the Fermi level lies in the band, and its size is rough", "VASP supplied the band edges' small steps from the k-mesh to the true extrema, and the spin–orbit shift", "SiGe is an ordered crystal, which stands for the alloy with equal parts"], "electron_barrier_eV": 0.29, "hole_barrier_eV": 0.75, "hse06_band_gap_eV": 1.03, "interface_energy_J_per_m2": 0.94, "interface_energy_with_no_reservoir_J_per_m2": 1.69, "values_are": "means over the cells", "cells_without_a_result": 0, "barrier_standard_error_eV": 0.14, "barrier_standard_error_is": "from the 0.14 eV by which such a contact's cells usually scatter", "chemical_potentials_against_the_elements_eV": {"Si": 0.01, "Ge": 0.01, "Zr": -1.07, "Al": -0.35}, "cells": [{"contact_face": "(001)", "contact_strains_percent": [3.9, -2.0], "area_angstrom2": 65.2, "formula": "Al40Ge42Si42Zr19", "electron_barrier_eV": 0.29, "hole_barrier_eV": 0.75, "interface_energy_J_per_m2": 0.94, "rough_electron_barriers_at_the_semiconductors_upper_and_lower_faces_from_the_field_in_its_middle_eV": [0.23, 0.35], "k_mesh": [6, 2, 1], "largest_force_eV_per_angstrom": 0.05, "relaxation_settled": true, "thickest_mixed_layer_angstrom": 0.6, "contact_atoms": 59, "contact_atoms_over_3.6_angstrom_from_the_semiconductors": 42, "structure_from_the_learned_potential": {"lattice_angstrom": [[0.0, 5.545, 0.0], [-11.762, 0.0, 0.0], [-5.521, -2.706, 43.248]], "species": ["Al", "Al", "Al", "Al", "Al", "Al", "Al", "Al", "Al", "Al", "Al", "Al", "Zr", "Zr", "Zr", "Zr", "Si", "Ge", "Si", "Si", "Ge", "Ge", "Zr", "Ge", "Si", "Ge", "Si", "Ge", "Si", "Si", "Ge", "Si", "Si", "Ge", "Ge", "Si", "Si", "Si", "Ge", "Ge", "Ge", "Si", "Si", "Si", "Ge", "Ge", "Ge", "Si", "Si", "Si", "Ge", "Ge", "Ge", "Si", "Si", "Si", "Ge", "Ge", "Ge", "Si", "Si", "Si", "Ge", "Ge", "Ge", "Si", "Si", "Si", "Ge", "Ge", "Ge", "Si", "Si", "Si", "Ge", "Ge", "Ge", "Ge", "Ge", "Ge", "Si", "Si", "Si", "Si", "Si", "Ge", "Ge", "Ge", "Si", "Ge", "Si", "Ge", "Ge", "Si", "Si", "Ge", "Ge", "Si", "Si", "Ge", "Si", "Zr", "Zr", "Zr", "Zr", "Zr", "Zr", "Al", "Al", "Al", "Al", "Al", "Al", "Al", "Al", "Al", "Al", "Al", "Al", "Al", "Al", "Al", "Al", "Zr", "Zr", "Zr", "Zr", "Al", "Al", "Al", "Al", "Al", "Al", "Al", "Al", "Zr", "Zr", "Zr", "Zr", "Al", "Al", "Al", "Al"], "cartesian_positions_angstrom": [[-11.621, 1.97, -16.283], [-8.581, 4.778, -16.273], [-11.612, 4.784, -16.276], [-8.58, 1.948, -16.273], [-2.741, 1.969, -16.255], [-5.707, 1.938, -16.253], [-5.717, 4.721, -16.257], [-2.736, 4.733, -16.259], [-10.115, 3.374, -14.529], [-4.283, 3.347, -14.243], [-1.255, 0.632, -14.176], [-7.123, 0.503, -14.051], [-4.158, 0.554, -14.018], [-10.086, 0.628, -14.016], [-7.222, 3.273, -13.975], [-1.29, 3.4, -13.94], [-5.546, 1.926, -12.171], [-8.631, 4.749, -12.066], [-2.934, 2.149, -12.066], [-9.724, 2.504, -11.997], [-11.317, 4.525, -11.981], [-3.011, 4.606, -11.995], [-5.771, 4.569, -11.521], [-2.013, 1.378, -9.902], [-11.711, 0.083, -9.896], [-5.833, 1.398, -9.818], [-7.884, 5.569, -9.825], [-9.778, 1.512, -9.79], [-3.858, 5.414, -9.721], [-1.922, 2.753, -7.906], [-0.01, 4.221, -7.908], [-5.886, 2.758, -7.836], [-9.816, 2.835, -7.832], [-7.842, 4.176, -7.845], [-3.891, 4.082, -7.763], [-0.002, -0.003, -5.894], [-7.847, 0.009, -5.878], [-3.904, 0.007, -5.869], [-1.938, 1.397, -5.905], [-9.811, 1.401, -5.893], [-5.882, 1.37, -5.876], [-9.802, 2.772, -3.921], [-5.881, 2.772, -3.921], [-1.96, 2.772, -3.921], [0.0, 4.158, -3.921], [-7.841, 4.158, -3.921], [-3.921, 4.158, -3.921], [-7.841, 0.0, -1.96], [-3.921, 0.0, -1.96], [0.0, 0.0, -1.96], [-9.802, 1.386, -1.96], [-5.881, 1.386, -1.96], [-1.96, 1.386, -1.96], [-5.881, 2.772, 0.0], [-1.96, 2.772, 0.0], [-9.802, 2.772, 0.0], [-7.841, 4.158, 0.0], [-3.921, 4.158, 0.0], [0.0, 4.158, 0.0], [-3.921, 0.0, 1.96], [0.0, 0.0, 1.96], [-7.841, 0.0, 1.96], [-5.881, 1.386, 1.96], [-1.96, 1.386, 1.96], [-9.802, 1.386, 1.96], [-1.96, 2.772, 3.921], [-9.802, 2.772, 3.921], [-5.881, 2.772, 3.921], [-3.921, 4.158, 3.921], [0.0, 4.158, 3.921], [-7.841, 4.158, 3.921], [-0.005, -0.002, 5.882], [-7.845, -0.001, 5.886], [-3.927, -0.004, 5.889], [-1.966, 1.384, 5.886], [-9.806, 1.381, 5.883], [-5.881, 1.385, 5.884], [-7.848, 4.133, 7.835], [-11.766, 4.153, 7.841], [-3.929, 4.172, 7.867], [-1.975, 2.788, 7.837], [-5.883, 2.765, 7.85], [-9.809, 2.755, 7.852], [-0.026, 5.564, 9.782], [-7.844, 5.517, 9.794], [-1.966, 1.401, 9.794], [-5.909, 1.363, 9.801], [-9.809, 1.347, 9.809], [-3.934, 5.567, 9.84], [-3.925, 4.134, 11.744], [-9.814, 2.759, 11.743], [-11.693, 4.271, 11.772], [-7.881, 4.21, 11.787], [-1.974, 2.718, 11.803], [-5.824, 2.642, 11.822], [-5.035, 1.419, 13.859], [-2.481, 1.408, 13.852], [-10.874, 5.388, 13.926], [-8.442, 5.463, 13.935], [-10.579, 2.259, 13.974], [-4.761, 4.526, 14.012], [-7.521, 2.718, 14.068], [-1.666, 4.179, 14.068], [-6.515, 0.221, 15.921], [-0.609, 1.057, 15.937], [-3.979, 2.981, 16.038], [-9.851, 3.866, 16.042], [-3.482, 0.188, 16.229], [-9.34, 1.099, 16.259], [-6.909, 3.083, 16.761], [-1.024, 3.745, 16.754], [-2.386, 1.97, 18.379], [-8.264, 4.87, 18.387], [-5.285, 4.636, 18.384], [-11.164, 2.204, 18.39], [-5.253, 1.804, 18.398], [-11.135, 5.035, 18.401], [-2.501, 4.778, 18.583], [-8.382, 2.068, 18.6], [-9.759, 3.473, 20.604], [-6.802, 0.608, 20.564], [-3.877, 3.371, 20.6], [-0.922, 0.692, 20.56], [-6.804, 3.381, 20.662], [-3.87, 0.604, 20.672], [-0.929, 3.463, 20.659], [-9.753, 0.695, 20.68], [-11.22, 2.059, 22.701], [-8.273, 4.806, 22.701], [-5.34, 2.012, 22.704], [-2.395, 4.808, 22.702], [-11.221, 4.83, 22.704], [-8.275, 2.036, 22.703], [-5.339, 4.785, 22.702], [-2.392, 2.035, 22.7], [-0.916, 3.424, 24.721], [-9.743, 0.648, 24.732], [-6.805, 3.415, 24.723], [-3.87, 0.651, 24.731], [-9.742, 3.42, 24.859], [-6.812, 0.644, 24.839], [-3.858, 3.424, 24.836], [-0.923, 0.652, 24.838]]}, "structure_relaxed_in_r2scan": {"lattice_angstrom": [[0.0, 5.545, 0.0], [-11.762, 0.0, 0.0], [-5.59, -2.743, 43.152]], "species": ["Al", "Al", "Al", "Al", "Al", "Al", "Al", "Al", "Al", "Al", "Al", "Al", "Zr", "Zr", "Zr", "Zr", "Si", "Ge", "Si", "Si", "Ge", "Ge", "Zr", "Ge", "Si", "Ge", "Si", "Ge", "Si", "Si", "Ge", "Si", "Si", "Ge", "Ge", "Si", "Si", "Si", "Ge", "Ge", "Ge", "Si", "Si", "Si", "Ge", "Ge", "Ge", "Si", "Si", "Si", "Ge", "Ge", "Ge", "Si", "Si", "Si", "Ge", "Ge", "Ge", "Si", "Si", "Si", "Ge", "Ge", "Ge", "Si", "Si", "Si", "Ge", "Ge", "Ge", "Si", "Si", "Si", "Ge", "Ge", "Ge", "Ge", "Ge", "Ge", "Si", "Si", "Si", "Si", "Si", "Ge", "Ge", "Ge", "Si", "Ge", "Si", "Ge", "Ge", "Si", "Si", "Ge", "Ge", "Si", "Si", "Ge", "Si", "Zr", "Zr", "Zr", "Zr", "Zr", "Zr", "Al", "Al", "Al", "Al", "Al", "Al", "Al", "Al", "Al", "Al", "Al", "Al", "Al", "Al", "Al", "Al", "Zr", "Zr", "Zr", "Zr", "Al", "Al", "Al", "Al", "Al", "Al", "Al", "Al", "Zr", "Zr", "Zr", "Zr", "Al", "Al", "Al", "Al"], "cartesian_positions_angstrom": [[-11.588, 1.99, -16.272], [-8.544, 4.819, -16.267], [-11.594, 4.806, -16.252], [-8.531, 1.979, -16.263], [-2.718, 2.015, -16.235], [-5.67, 1.984, -16.264], [-5.68, 4.766, -16.263], [-2.694, 4.774, -16.237], [-10.07, 3.37, -14.582], [-4.252, 3.407, -14.288], [-1.231, 0.681, -14.216], [-7.092, 0.585, -14.143], [-4.179, 0.606, -13.993], [-10.046, 0.613, -14.003], [-7.153, 3.37, -13.979], [-1.26, 3.456, -13.878], [-5.478, 2.05, -12.14], [-8.673, 4.646, -12.027], [-2.885, 2.129, -12.064], [-9.888, 2.427, -11.98], [-11.296, 4.581, -11.946], [-3.032, 4.64, -12.002], [-5.792, 4.668, -11.568], [-2.008, 1.391, -9.884], [-11.715, 0.074, -9.826], [-5.86, 1.395, -9.835], [-7.927, 5.534, -9.803], [-9.789, 1.498, -9.747], [-3.85, 5.439, -9.709], [-1.945, 2.761, -7.891], [-0.024, 4.206, -7.876], [-5.904, 2.737, -7.829], [-9.822, 2.831, -7.8], [-7.849, 4.158, -7.834], [-3.926, 4.075, -7.786], [-0.012, -0.002, -5.885], [-7.85, 0.001, -5.875], [-3.918, -0.007, -5.878], [-1.954, 1.391, -5.904], [-9.817, 1.39, -5.881], [-5.89, 1.362, -5.869], [-9.802, 2.772, -3.921], [-5.881, 2.772, -3.921], [-1.96, 2.772, -3.921], [0.0, 4.158, -3.921], [-7.841, 4.158, -3.921], [-3.921, 4.158, -3.921], [-7.841, 0.0, -1.96], [-3.921, 0.0, -1.96], [0.0, 0.0, -1.96], [-9.802, 1.386, -1.96], [-5.881, 1.386, -1.96], [-1.96, 1.386, -1.96], [-5.881, 2.772, 0.0], [-1.96, 2.772, 0.0], [-9.802, 2.772, 0.0], [-7.841, 4.158, 0.0], [-3.921, 4.158, 0.0], [0.0, 4.158, 0.0], [-3.921, 0.0, 1.96], [0.0, 0.0, 1.96], [-7.841, 0.0, 1.96], [-5.881, 1.386, 1.96], [-1.96, 1.386, 1.96], [-9.802, 1.386, 1.96], [-1.96, 2.772, 3.921], [-9.802, 2.772, 3.921], [-5.881, 2.772, 3.921], [-3.921, 4.158, 3.921], [0.0, 4.158, 3.921], [-7.841, 4.158, 3.921], [0.003, -0.001, 5.881], [-7.839, 0.002, 5.885], [-3.923, -0.001, 5.888], [-1.962, 1.386, 5.885], [-9.802, 1.387, 5.886], [-5.876, 1.391, 5.885], [-7.838, 4.139, 7.835], [-11.756, 4.158, 7.843], [-3.918, 4.181, 7.87], [-1.964, 2.797, 7.832], [-5.872, 2.772, 7.85], [-9.795, 2.761, 7.858], [-0.016, 5.58, 9.773], [-7.832, 5.513, 9.794], [-1.952, 1.424, 9.791], [-5.908, 1.371, 9.799], [-9.791, 1.35, 9.816], [-3.921, 5.589, 9.834], [-3.912, 4.138, 11.726], [-9.793, 2.782, 11.721], [-11.669, 4.281, 11.744], [-7.855, 4.228, 11.801], [-1.954, 2.735, 11.786], [-5.801, 2.661, 11.789], [-4.993, 1.472, 13.845], [-2.426, 1.386, 13.808], [-10.844, 5.362, 13.902], [-8.401, 5.474, 13.917], [-10.557, 2.271, 13.959], [-4.691, 4.546, 14.0], [-7.508, 2.709, 14.075], [-1.608, 4.189, 14.07], [-6.448, 0.208, 15.877], [-0.553, 1.062, 15.894], [-4.006, 2.979, 16.035], [-9.877, 3.88, 16.039], [-3.362, 0.164, 16.25], [-9.236, 1.132, 16.261], [-6.945, 3.067, 16.791], [-1.072, 3.766, 16.779], [-2.402, 1.95, 18.385], [-8.282, 4.897, 18.394], [-5.319, 4.662, 18.384], [-11.199, 2.182, 18.379], [-5.264, 1.833, 18.411], [-11.151, 5.007, 18.407], [-2.551, 4.754, 18.609], [-8.445, 2.099, 18.618], [-9.794, 3.474, 20.596], [-6.829, 0.609, 20.561], [-3.913, 3.373, 20.594], [-0.948, 0.692, 20.552], [-6.841, 3.383, 20.62], [-3.896, 0.613, 20.634], [-0.959, 3.463, 20.623], [-9.781, 0.69, 20.639], [-11.237, 2.067, 22.662], [-8.306, 4.806, 22.665], [-5.374, 2.017, 22.674], [-2.432, 4.799, 22.67], [-11.252, 4.828, 22.671], [-8.303, 2.049, 22.673], [-5.36, 4.781, 22.669], [-2.431, 2.036, 22.667], [-0.951, 3.424, 24.684], [-9.777, 0.65, 24.694], [-6.84, 3.428, 24.705], [-3.9, 0.643, 24.706], [-9.772, 3.422, 24.814], [-6.842, 0.654, 24.789], [-3.896, 3.418, 24.792], [-0.954, 0.649, 24.79]]}}], "notes_on_the_results": {"notes": ["the search could add or remove atoms at the chemical potentials given, as if from a reservoir, and the interface energy includes what that gained; had the two crystals been their only source, with pure elements left over, the same cells would give 1.69 J/m², or less if those elements reacted in turn"]}, "run_times": ["structure search with the learned potential PET-MAD (143 atoms): 754 s on 16 vCPUs (AMD EPYC).", "r²SCAN relaxation in our DFT code (143 atoms): 190 s on 16 vCPUs (Intel Xeon).", "r²SCAN single point in our DFT code (143 atoms): 301 s on 16 vCPUs (AMD EPYC)."]}